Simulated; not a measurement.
{"formula": "KCeVCl6", "space_group": "P-31c", "property": "band gap", "method": {"name": "HSE06, without phonons or spin–orbit coupling", "program": "dft", "known_error": "In our tests on 44 magnetic insulators of 3d metals, HSE06 missed the measured gap, mostly an edge of absorption, by 0.7 eV on average, and was usually too wide."}, "notes": ["Whether the gap is direct is judged in the zone of the magnetic cell, which is twice as large as the crystal's primitive cell and folds its bands.", "Excitations within a partly filled d shell can absorb light far below this gap.", "The remaining notes are on the crystal's structure and ground state.", "r²SCAN leaves the 4f electron of trivalent Ce at the Fermi level, which can make an insulator a metal. A partly filled 4f shell has several states in r²SCAN, and a calculation can end in one that is up to 0.1 eV per atom above the lowest.", "r²SCAN+U+rVV10 can choose the wrong magnetic order, or give one to a crystal that really has none."], "caution": "Some of these results are doubtful; see the notes after them.", "values": {"band_gap_eV": 3.83, "gap_type": "direct", "least_direct_gap_eV": 3.83, "sizes_of_the_largest_moments_within_atomic_spheres_μB": {"V": 2.5, "Ce": 0.99}}, "structure": {"cell": {"a": 6.813, "c": 13.153}, "sites": [["K", "2b", 0, 0, 0], ["Ce", "2c", "1/3", "2/3", 0.25], ["V", "2d", "2/3", "1/3", 0.25], ["Cl", "12i", 0.0292, 0.3793, 0.6369]], "relaxed_in": "r²SCAN+U+rVV10 (U = 1 eV on V)", "starting_structure": "a calculated one from the Alexandria database"}, "ground_state": {"method": "r²SCAN+U+rVV10", "program": "dft", "energy_above_hull_meV_per_atom": 61, "band_gap_eV": 1.21, "magnetic_order": "antiferromagnetic"}, "notes_on_the_results": {"notes": ["HSE06's result is from a start with the d or f orbitals filled another way.", "From the usual start a spin shrank or turned over, and the run ended within 1 meV per atom of it, with no atom moved."]}, "run_times": {"this_property": ["HSE06 single point with band energies, with its SCF unconverged (36 atoms, 9 k-points, bands at 4 k-points, spin-polarised): 2.9 min on 32 vCPUs (Intel Xeon).", "HSE06 single point with band energies, 2 runs (36 atoms, 9 k-points, bands at 4 k-points, spin-polarised): 12 to 35 min each on 32 vCPUs (Intel Xeon).", "PBEsol+U single point, 2 runs (36 atoms, 9 k-points, spin-polarised): 45 to 70 s each on 4 vCPUs (Intel Xeon).", "PBEsol+U single point (36 atoms, 9 k-points, spin-polarised): 79 s on 16 vCPUs (Intel Xeon).", "PBEsol+U search for the lowest filling of the orbitals (36 atoms, 9 k-points, spin-polarised, light settings): 85 s on 16 vCPUs (AMD EPYC).", "Together these used 27 vCPU-hours."]}}